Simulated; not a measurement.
{"formula": "Ag2CdSnTe4", "space_group": "I-42m", "property": "infrared spectrum", "method": {"name": "r²SCAN+rVV10, from the harmonic vibrations at Γ and the Born charges, with the response to a field in r²SCAN", "program": "dft", "known_error": "In our tests of r²SCAN on 200 measured infrared and Raman lines of 41 crystals, half of the frequencies were within 1.6% and nine in ten within 7%, soft ones worst, but no intensity was compared with a measurement."}, "notes": ["By symmetry, the optical modes are 2A1 + 2B1, seen in Raman spectra alone; 4B2 + 6E, seen in both Raman and infrared spectra; and A2, seen in neither.", "Only a few kinds of bond are examined in naming a mode's motion, so it may also stretch others.", "The lines are at their harmonic, transverse frequencies. Stability away from Γ wasn't calculated. Intensities are areas, averaged over directions and for a mole of the formula as it's written. A relative one has the largest as 100, and is null where symmetry forbids the line. Brackets give the direction of the field that is absorbed. Only the main shares of the kinetic energy are given.", "The remaining notes are on the crystal's structure and ground state.", "r²SCAN+rVV10 puts Cu's and Ag's filled d levels too high, so such a compound's gap is typically 0.6 to 1.1 eV too narrow, and can close.", "With spin–orbit coupling a gap in r²SCAN+rVV10 is usually too narrow, so it needn't be nearer the real one than the gap without."], "caution": "Some of these results are doubtful; see the notes after them.", "values": {"infrared_active_lines": 10, "strongest_line_cm-1": null}, "structure": {"cell": {"a": 6.414, "c": 12.947}, "sites": [["Ag", "4d", 0, 0.5, 0.25], ["Cd", "2a", 0, 0, 0], ["Sn", "2b", 0, 0, 0.5], ["Te", "8i", 0.2458, 0.2458, 0.3713]], "relaxed_in": "r²SCAN+rVV10", "starting_structure": "a calculated one, made by putting other elements into a structure from the Materials Project or the Crystallography Open Database and relaxing it with the learned potential PET-OMat"}, "ground_state": {"method": "r²SCAN+rVV10", "program": "dft", "energy_above_hull_meV_per_atom": 26, "magnetic_order": "none"}, "notes_on_the_results": {"notes": ["In r²SCAN+rVV10 the least direct gap is only 0.15 eV, under our limit of 0.3 eV, below which the response to a field may not be converged. So the spectrum's numbers are only as calculated, and none but the number of lines counts as a value.", "The second strongest line, at 175 cm⁻¹, is 85% as strong as the strongest, so a small error could make them change places.", "The Born charges, as means over directions and each element's atoms, are 1.20 for Ag, 2.42 for Cd, 2.73 for Sn and −1.89 for Te. A line's dipole needn't follow from the mean Born charges, since their principal values run from −2.74 to −1.18 for Te.", "The highest longitudinal wave lies at 191 cm⁻¹.", "Spin–orbit coupling closes the gap in r²SCAN+rVV10, so these values, which leave it out, may be far off."]}, "run_times": {"this_property": ["r²SCAN+rVV10 finite-difference Γ-point phonons with their ground state (8 atoms, 147 k-points): 81 s on 16 vCPUs (AMD EPYC).", "r²SCAN DFPT permittivity and Born charges with their ground state (8 atoms, 147 k-points, 8×8×8 k-mesh for the density and further k-points of its own for the field's response): 59 s on 16 vCPUs (AMD EPYC).", "Together these used 37 vCPU-minutes."]}}